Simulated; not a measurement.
{"formula": "Fe2IrPd2Pt2", "space_group": "C2/m", "property": "plasma frequency and Fermi velocity", "method": {"name": "r²SCAN", "program": "The DFT code and BoltzTraP2 26.3.1", "known_error": "In our tests on 28 metals, its plasma frequencies missed the measured ones by 13% in the median and were mostly too high, most of all in the magnets Fe and FeSn, at 1.7 and 2.6 times the measured."}, "notes": ["BoltzTraP2 interpolated the bands from 1614 irreducible k-points. The sums over the Fermi surface are at 300 K, without spin–orbit coupling. The plasma frequency is Drude's, unscreened. All electrons are taken to have one mean free path λ, which isn't calculated. Correlations that make electrons heavier are left out.", "These are the figures of the magnetic order that is given, and can change much with that order.", "The remaining notes are on the crystal's structure and ground state.", "r²SCAN puts the magnetic metals Cr, Fe and Co too low in energy beside many of their compounds, so one that has been made can seem unstable, most of all where that element is among its competing phases.", "The magnetic orders were compared without spin–orbit coupling, which is strong on Ir, and can change which is lowest.", "r²SCAN can give a metal moments that are too large, or that the real one lacks, and can choose the wrong order."], "caution": "The crystal's structure or ground state is in some doubt; see the notes after the results.", "values": {"plasma_frequency_eV": 3.75, "rms_fermi_velocity_1e5_m_per_s": 3.49, "resistivity_times_mean_free_path_1e-16_ohm_m2": 14.4, "lowest_plasma_frequency_eV": 3.43, "highest_plasma_frequency_eV": 3.99, "resistivity_times_mean_free_path_along_best_axis_1e-16_ohm_m2": 13.2, "resistivity_times_mean_free_path_along_worst_axis_1e-16_ohm_m2": 15.9, "spin_polarisation_of_current_percent": 39}, "structure": {"cell": {"a": 8.523, "b": 3.85, "c": 6.212, "beta": 99.39}, "sites": [["Fe", "4i", 0.2925, 0, 0.8491], ["Ir", "2a", 0, 0, 0], ["Pd", "4i", 0.4203, 0, 0.2678], ["Pt", "4i", 0.1413, 0, 0.4226]], "relaxed_in": "r²SCAN", "starting_structure": "a calculated one from the Alexandria database"}, "ground_state": {"method": "r²SCAN", "program": "dft", "energy_above_hull_meV_per_atom": 93, "magnetic_order": "ferromagnetic", "kind_of_order_is_decided_in_this_method": false}, "notes_on_the_results": {"notes": ["The plasma frequency is 3.99 eV normal to the bc plane, 3.82 along b and 3.43 along c, with a root mean square of 3.75.", "The resistivity times λ is 13.2 × 10⁻¹⁶ Ω m² along b, 14.4 at 15° from the normal to the bc plane and 15.9 at 15° from c, with a harmonic mean of 14.4.", "The mean plasma frequency is 3.13 eV for the majority spin and 2.07 eV for the minority spin, which add in squares. In these sums the two spins have 0.24 and 0.39 states per eV and atom, with root-mean-square velocities of 4.72 and 2.44 × 10⁵ m/s. With one relaxation time, the current's spin polarisation is 39%, in favour of the majority spin.", "The remaining notes are on the crystal's structure and ground state.", "The magnetic order is undecided, since the lowest states are too close to rank with confidence."]}, "run_times": {"this_property": ["r²SCAN single point with band energies, 9 runs (7 atoms, 960 k-points, spin-polarised): from 15 s (bands at 403 k-points) to 43 s (bands at 286 k-points) on 16 vCPUs, summing to 3.5 min.", "BoltzTraP2, band interpolation and Boltzmann transport, 3 runs (7 atoms, 11 bands): from 10 s (216 irreducible k-points) to 22 s (1,614 irreducible k-points) on 4 vCPUs (Intel Xeon), summing to 47 s.", "Together these used 58 vCPU-minutes."]}}